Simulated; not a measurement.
{"formula": "Sr4Bi2O9", "space_group": "P2_1/c", "property": "point defect", "of": {"defect": "O vacancy", "site": ["O", "4e", 0.0912, 0.2107, 0.5548]}, "method": {"name": "r²SCAN supercell at one k-point, searched from several starting structures in PBEsol, corrected for its size, and set against HSE06's band edges", "program": "VASP 6.6.1, with our DFT code for the band edges and the permittivity, and pydefect 0.10.1 for the correction", "known_error": "Seven anion vacancies' levels were 0.6 eV from measured ones on average; formation energies were 0.5 eV off for Schottky and Frenkel pairs, nearly all in halides, and a like calculation of neutral oxygen vacancies was 0.8 eV off."}, "notes": ["The remaining notes are on the crystal's structure and ground state.", "The gap in r²SCAN is typically 20 to 30% too narrow, by our tests."], "caution": "Some of these results are doubtful; see the notes after them.", "structure": {"cell": {"a": 8.45, "b": 6.124, "c": 19.716, "beta": 114.96}, "sites": [["Sr", "4e", 0.0718, 0.0525, 0.8293], ["Sr", "4e", 0.1592, 0.001, 0.6673], ["Sr", "4e", 0.2499, 0.5528, 0.0097], ["Sr", "4e", 0.4177, 0.0477, 0.1667], ["Bi", "2a", 0, 0, 0], ["Bi", "2b", 0.5, 0, 0], ["Bi", "4e", 0.3303, 0.5069, 0.8376], ["O", "4e", 0.0912, 0.2107, 0.5548], ["O", "4e", 0.143, 0.6637, 0.5986], ["O", "4e", 0.1518, 0.0513, 0.3792], ["O", "4e", 0.194, 0.1896, 0.2462], ["O", "4e", 0.2166, 0.7133, 0.2788], ["O", "4e", 0.2256, 0.5388, 0.4666], ["O", "4e", 0.4623, 0.0336, 0.6907], ["O", "4e", 0.4697, 0.2046, 0.9065], ["O", "4e", 0.4967, 0.7176, 0.9353]], "relaxed_in": "r²SCAN", "starting_structure": "a guess, made by putting other elements into another crystal's structure, and relaxing or resizing it with learned potentials"}, "values": {"host_band_gap_eV": 2.36, "stable_charges": null, "transition_levels": [{"charges": "+2/+1", "above_valence_band_eV": null, "below_conduction_band_eV": null}], "formation_energy_with_fermi_level_at_valence_band_top_eV": {"+2": -2.52, "+1": null}, "formation_energy_with_fermi_level_in_mid_gap_eV": -0.16, "growth_for_these_energies": {"chemical_potentials_from_elements_at_0_K_eV": {"O": -0.94}, "in_equilibrium_with": ["solid Sr₆Bi₂O₁₁ (structure by analogy)", "solid Sr₂Bi₂O₅ from the Materials Project"]}, "unpaired_electrons": {"+2": 0, "+1": 1}}, "ground_state": {"method": "r²SCAN", "program": "our DFT code", "energy_above_hull_meV_per_atom": 0, "magnetic_order": "none"}, "notes_on_the_results": {"notes": ["Charges from +2 to 0 were calculated, in a supercell of 120 atoms whose images lie 10.4 Å apart. There, at one mean-value k-point, away from Γ, VASP relaxed eight defect structures with PBEsol, and then, with r²SCAN, the best at each charge that the defect held. A relaxation stops, often at its first step in the second functional, once it is predicted to gain under 4 meV more in the first or 8 meV in the second, and that gain is counted. One that runs out of steps may have up to 50 meV left. The size correction (after Kumagai and Oba) uses a static permittivity of 16 to 25 by axis. Of three sites it is on the one that is lowest at a charge of +2, by 0.04 and 0.37 eV in PBEsol. Its other charges were started only there, and on another site its levels may differ. Of the nine sites that O has, only three were calculated.", "Aligned by the mean electrostatic potential, HSE06's valence-band top lies 0.78 eV below r²SCAN's, and its conduction-band bottom 0.15 eV above r²SCAN's, whose gap is 1.43 eV with the supercell's settings. These values leave out spin–orbit coupling, which widens the ground state's gap by 0.03 eV. Unless it is said below, a deep level stays put while those edges move, so its depth changes by that edge's shift.", "At a charge of +2, its nearest Bi (at first 2.05 Å away) moves about 0.15 Å outwards, and its 2 nearest Sr (at first 2.41 to 2.49 Å away) move about 0.1 Å outwards. At a charge of 0, its nearest Bi (at first 2.05 Å away) moves about 0.15 Å outwards, and its 2 nearest Sr (at first 2.41 to 2.49 Å away) move by up to 0.2 Å outwards.", "By these energies the crystal can't form from O₂ at 1000 K and 1 bar (−1.10 eV for O), so the growth that needs the least of that gas is taken, whether or not it is the best.", "At a charge of 0 the defect can capture a hole from the valence-band top, which frees 1.53 eV. Its luminescence isn't settled, since its level (+1/0) turns on whether one of its orbitals moves with a band edge, which is in doubt, so these numbers are only for information. The atoms then move, by 3.1 amu^½ Å in mass-weighted distance, and give 0.51 eV to phonons, so the emission peaks at 1.02 eV. Of that relaxation, 0.21 eV is the correction for the cell's size, mostly for the ions' polarisation beyond it. The motion and its forces are only those within the cell. By the forces that set off that motion, the phonons' mean energy is 52 meV, and so the Huang–Rhys factor is 9.9. That makes the band 0.38 eV wide at half its height in the cold, and 0.44 eV at 300 K. The two states' parabolas cross 0.50 eV up, which is the classical barrier to capture without light. Any error in HSE06's gap passes into these energies. This capture is at the level (+1/0), 1.53 eV above the valence-band top and 0.83 eV below the conduction-band bottom. That isn't among the levels above, since the state at a charge of +1 misses being stable by 0.18 eV where it comes nearest. In that state, with one unpaired electron and 42% of the atoms' spin on six O and one Bi, its nearest Bi (at first 2.05 Å away) moves about 0.15 Å outwards, and its 2 nearest Sr (at first 2.41 to 2.49 Å away) move about 0.1 Å outwards.", "No run was made at a negative charge, since the search stops where PBEsol shows no level of the defect's own for more electrons, so such a state isn't ruled out. Not every starting structure settled in the search for a distortion that traps an electron at a charge of +2, so a lower state at a charge of +1 may have been missed.", "These further numbers aren't settled. At a charge of +1 the search for a trapped electron found one that is bound by 0.86 eV, but its level reached the gap's other edge, where this method can't follow it. The distortion that traps the electron costs 0.60 eV, so that its light would peak at 0.89 eV.", "The charge +1 misses being stable by 0.18 eV. But its electron is taken to move with the conduction-band bottom from r²SCAN to HSE06, which adds 0.15 eV, while those at 0 aren't, in much the same structure. So it may be stable, and its energy and levels aren't settled. Whether a charge more negative than +1 is stable isn't known, since that turns on an energy that this method can't give.", "These numbers aren't settled, and are only for information. The charges that came out stable are +2 and 0. With the Fermi level at the valence-band top, the formation energy came out at −0.64 eV at a charge of +1 and 0.89 eV at 0. Counted from the valence-band top, the runs put the level (+2/0) at 1.71 eV.", "With the Fermi level less than 1.26 eV above the valence-band top its energy is below zero, so it would form until it had pushed the Fermi level back."]}, "run_times": {"this_property": ["Our DFT code, r²SCAN single point (60 atoms, 12 k-points): 12 s on 16 vCPUs (Intel Xeon).", "Our DFT code, HSE06 single point with band energies (60 atoms, 8 k-points, bands at 3 k-points): 4.8 min on 32 vCPUs (Intel Xeon).", "Our DFT code, r²SCAN single point with band energies (60 atoms, 30 k-points, bands at 4 k-points): 33 s on 16 vCPUs (Intel Xeon).", "Our DFT code, r²SCAN DFPT Γ-point phonons, permittivity and Born charges with their ground state (60 atoms, 24 k-points, further k-points of its own for the field's response): 22 min on 16 vCPUs (Intel Xeon).", "pydefect, finite-size charge corrections, 13 runs: 2 to 9 s each on 4 vCPUs, summing to 45 s.", "Its runs, timed or not, include those on the perfect crystal, and any on an element, but not those behind its hull of competing phases."]}}